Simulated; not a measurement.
{"formula": "BiSbTeSe2", "space_group": "R3m", "property": "the electronic and static permittivities, Born charges and optical vibrations at Γ", "method": {"name": "the dielectric response, starting from the crystal as relaxed in LDA", "program": "our DFT code", "run_in": "LDA", "as_run": ["Our DFT code calculated the response to a field and the vibrations at Γ by perturbation theory in LDA, for the relaxed crystal. The k-mesh may be coarse for the vibrations. It wasn't refined further, since a small error in their forces would change the static permittivity by under 4%."], "by_quantity": ["birefringence: LDA, of the electrons alone, at long wavelengths; in size", "refractive index: LDA, of the electrons alone, at long wavelengths"], "in_general": "Perturbation theory gives the electronic permittivity and, except in most magnets, the Born charges. Where it can't take the ground state's functional, another stands in. Harmonic vibrations give the ions' part. Against measurements, r²SCAN's electronic permittivity was typically 5% off (HSE06's 2%), at worst 31% high or 66% low, and the top frequency 3%. Across 120 crystals, r²SCAN's static permittivity was typically 4% off below 20, and 21% above. Our DFT code gives the electrons' response and force constants. A repeat uses VASP. Our own scripts take slopes where runs give only forces or Berry phases, impose symmetry and sum rules, find the modes, and apply Gonze and Lee's formulas.", "caveats": ["The real crystal has Bi and Sb mixed on one site, and Te and Se on another. This is an ordered model of it, with one element in each plane."]}, "notes": ["Our DFT code calculated the response to a field and the vibrations at Γ by perturbation theory in LDA, for the relaxed crystal. The k-mesh may be coarse for the vibrations. It wasn't refined further, since a small error in their forces would change the static permittivity by under 4%."], "caution": "Some of these results are doubtful; see the notes after them.", "values": {"electronic_permittivity": 37.0, "static_permittivity": 90.1, "refractive_index": 6.083, "birefringence": 0.936, "lowest_optical_vibration_at_Γ_in_cm⁻¹": 45, "highest_vibration_at_Γ_without_the_longitudinal_shift_in_cm⁻¹": 182, "highest_vibration_at_Γ_with_the_longitudinal_shift_in_cm⁻¹": 184}, "structure": {"cell": {"a": 4.131, "c": 28.468}, "sites": [["Bi", "3a", 0, 0, 0], ["Sb", "3a", 0, 0, 0.205], ["Te", "3a", 0, 0, 0.8109], ["Se", "3a", 0, 0, 0.3884], ["Se", "3a", 0, 0, 0.6019]], "relaxed_in": "LDA", "starting_structure": "a calculated one, made by putting other elements into a structure from the Materials Project or the Crystallography Open Database and relaxing it with the learned potential PET-OMat"}, "notes_on_the_results": {"notes": ["Electronic permittivity ε∞, with the ions held: 40.69 in the plane of a and b and 29.62 along c, with a mean of 37.00. Well below the gap and above the vibrations, the mean gives a refractive index of 6.083, and the birefringence is 0.936, with the lower index for a field along c. In LDA, whose gaps are usually too narrow, the least direct gap is only 0.31 eV, and spin–orbit coupling is left out, so the index and the figures that follow from it may be far off.", "Born charges in e, as means over directions: Bi +6.62 (principal values +3.98, +7.94 and +7.94), Sb +5.43 (principal values +3.40, +6.44 and +6.44), Te −1.98 (principal values −2.87, −2.87 and −0.21), Se1 −4.30 (principal values −5.37, −5.37 and −2.17), Se2 −5.77 (principal values −6.15, −6.15 and −5.00). For a shift and a field along c they are +3.98, +3.40, −0.21, −2.17 and −5.00.", "Static permittivity, with the ions free and the cell held: 115 in the plane of a and b and 40.0 along c, with a mean of 90.1. Of the 53.1 that the ions add to the mean, 49.6 comes from the vibration at 85 cm⁻¹ (kinetic energy 56% Se, 22% Sb and 19% Bi). The lowest vibration that adds 0.1 or more is at 73 cm⁻¹ (34% Te, 26% Bi, 22% Sb and 17% Se), and adds 0.47. The polar vibrations' mean frequency, weighted by what each adds and taken over inverse squares, is 87 cm⁻¹.", "Optical vibrations at Γ, without the longitudinal shift, in cm⁻¹: 45* (×2), 73*, 85* (×2), 124* (×2), 135* (×2), 137*, 158*, 182*. Those marked * are infrared-active. The lowest one's kinetic energy is 41% Bi, 29% Sb and 24% Te, and the highest one's 52% Sb, 33% Te and 11% Se. With the field that a long polar wave brings, the highest frequency in any direction is 184 cm⁻¹, and that vibration's kinetic energy is 57% Sb and 33% Te."], "on_the_method": {"caveats": ["In LDA, whose gaps are usually too narrow, the least direct gap is only 0.31 eV, and spin–orbit coupling is left out, so the index and the figures that follow from it may be far off."]}}, "run_times": {"this_calculation": ["Our DFT code, LDA DFPT Γ-point phonons, permittivity and Born charges with their ground state (5 atoms, 338 k-points, 3,136-point k-mesh for the density and further k-points of its own for the field's response): 5.7 min on 16 vCPUs (Intel Xeon)."]}}